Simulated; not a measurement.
{"formula": "V2RuIr", "space_group": "Amm2", "property": "altermagnetism and spin splitting", "method": {"name": "r²SCAN", "program": "dft", "known_error": "Its classing of a given order agreed with a second analysis for all 137 antiferromagnets in our tests, so it is as sure as the calculated order and structure."}, "notes": ["The values leave out spin–orbit coupling.", "The remaining notes are on the crystal's structure and ground state.", "r²SCAN can give a metal moments that are too large, or that the real one lacks, and can choose the wrong order."], "structure": {"cell": {"a": 4.093, "b": 6.736, "c": 7.882}, "sites": [["V", "2a", 0, 0, 0], ["V", "2a", 0, 0, 0.4391], ["V", "2b", 0.5, 0, 0.1908], ["V", "2b", 0.5, 0, 0.7548], ["Ru", "4d", 0, 0.2221, 0.722], ["Ir", "4e", 0.5, 0.2189, 0.4732]], "relaxed_in": "r²SCAN", "starting_structure": "a calculated one from the Open Quantum Materials Database"}, "values": {"is_altermagnet": false, "largest_spin_moment_within_a_sphere_μB": 0.76}, "ground_state": {"method": "r²SCAN", "program": "dft", "energy_above_hull_meV_per_atom": 18, "magnetic_order": "antiferromagnetic"}, "notes_on_the_results": {"notes": ["In the calculated order, spins are opposed in all of the V1–V1 pairs at 4.09 Å and in none at 5.18 Å. An element's sites are numbered as they come in the structure. The real crystal's pattern can be another.", "It isn't an altermagnet, since a translation takes one spin's atoms to the other's, which makes the two spins' bands the same at every k-point. None of the orders that were searched is one."]}}